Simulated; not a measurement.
{"formula": "FeNb2S4", "space_group": "P-3m1", "property": "relaxed structure and formation energy", "method": {"name": "r²SCAN+rVV10", "program": "dft", "known_error": "On layered crystals in our tests, it missed measured formation enthalpies by 0.08 eV per atom and volumes by 1.9% on average. Its competing phases and elements may have used any of our builds. Put on one zero, their energies agreed within 0.13 meV per atom in nine of ten, but about one magnetic run in fifty ended in another state."}, "notes": ["A learned potential took the relaxation's first steps, and DFT finished it. No distortion of lower symmetry was looked for, except any that an order of spins or orbitals brings, so the crystal may be unstable against one.", "The hull is built from a list of measured and predicted phases of these elements, in the same method. Most of those were relaxed by a learned potential and then loosely by DFT, which in a few left the potential's cell as it was.", "In our tests the cohesive energies of 22 transition metals missed by 0.4 eV per atom on average, and a compound carries its elements' errors in proportion.", "The states at the Fermi level are averaged over about 0.1 eV.", "A label such as S1 counts that element's sites, in the structure's order.", "The formation energy is relative to ferromagnetic bcc Fe, bcc Nb and orthorhombic S₈.", "Without a U, r²SCAN+rVV10 can turn an insulating sulfide or selenide with moments into a metal, as r²SCAN did GaV₄S₈ in our tests, though most such metals had no gap in HSE06 either.", "r²SCAN+rVV10 can give a metal moments that are too large, or that the real one lacks, and can choose the wrong order.", "r²SCAN puts the magnetic metals Cr, Fe and Co too low in energy beside many of their compounds, so this crystal's energy above the hull may be too high."], "caution": "Some of these results are doubtful; see the notes after them.", "values": {"formation_energy_eV_per_atom": -1.086, "energy_above_hull_meV_per_atom": 80, "cohesive_energy_eV_per_atom": 5.48, "band_gap_eV": 0.0, "states_at_fermi_level_per_eV_per_atom": 0.32, "unenhanced_sommerfeld_coefficient_mJ_per_K2_per_mol_of_atoms": 0.74, "density_g_per_cm3": 5.21, "volume_Å3_per_atom": 16.84, "magnetic_order": "antiferromagnetic", "kind_of_order_is_decided_in_this_method": true, "net_moment_μB_per_formula_unit": 0.0, "dimensions_of_bonding": 2, "is_polar": false, "nearest_neighbours_Å": {"Fe–S": 2.45, "Nb–S": 2.46}, "neighbours": {"Fe": "6 S at 2.45 Å and 2 Nb at 3.14 Å [FeS₆ octahedron, angles 86 to 94°]", "Nb": "6 S (3 at 2.46 and 3 at 2.52 Å), 1 Fe at 3.14 Å and 6 Nb at 3.33 Å [NbS₆ trigonal prism]", "S1": "3 Fe at 2.45 Å and 3 Nb at 2.52 Å", "S2": "3 Nb at 2.46 Å"}, "shortest_distances_of_other_pairs_Å": {"Fe–Fe": 3.33}, "lowest_mixture_of_other_formulas": [{"formula": "FeNb3S6", "space_group": "P6_322", "share_of_atoms": 0.952, "formation_energy_eV_per_atom": -1.224, "structure_is_from": "the Materials Project"}, {"formula": "Fe", "share_of_atoms": 0.048}], "energy_above_that_mixture_meV_per_atom": 80}, "structure": {"cell": {"a": 3.334, "c": 12.242}, "sites": [["Fe", "1a", 0, 0, 0], ["Nb", "2c", 0, 0, 0.2561], ["S", "2d", "1/3", "2/3", 0.1237], ["S", "2d", "1/3", "2/3", 0.3818]], "relaxed_in": "r²SCAN+rVV10", "before_relaxation": {"source": "a calculated one from the Alexandria database", "space_group": "P-3m1", "cell": {"a": 3.343, "c": 12.404}, "sites": [["Fe", "1a", 0, 0, 0], ["Nb", "2c", 0, 0, 0.2305], ["S", "2d", "1/3", "2/3", 0.0981], ["S", "2d", "1/3", "2/3", 0.3571]]}}, "notes_on_the_results": {"notes": ["Through its 6 S, Fe shares faces with 2 Nb, edges with 6 Fe, and corners with 12 Nb. Through its 6 S, Nb shares a face with 1 Fe, edges with 6 Nb, and corners with 6 Fe.", "The strongest bonds, judged by their lengths, form layers, and the shortest contact between those is S–S at 3.48 Å.", "Learned potentials relaxed some other structures of this formula and put them higher, and DFT didn't calculate them, so one may still be lower."]}, "run_times": {"relaxation_and_ground_state": ["The learned potential PET-OMat, first guess at the structure, which DFT may not use (7 atoms): 11 s on 4 vCPUs (AMD EPYC).", "r²SCAN+rVV10 single point, 5 runs (7 atoms): from 9 s (98 k-points, spin-polarised) to 17 s (576 k-points, spin-polarised, light settings) on 4 vCPUs (AMD EPYC), summing to 57 s.", "r²SCAN+rVV10 single point, 14 runs (spin-polarised, light settings): from 7 s (7 atoms, 576 k-points) to 52 s (28 atoms, 144 k-points) on 16 vCPUs (AMD EPYC), summing to 4.0 min.", "r²SCAN+rVV10 relaxation, 7 runs: from 10 s (7 atoms, 363 k-points, 8 steps) to 33 s (14 atoms, 180 k-points, spin-polarised, 6 steps) on 16 vCPUs (AMD EPYC), summing to 2.0 min.", "r²SCAN+rVV10 single point with band energies (14 atoms, 450 k-points, bands at 131 k-points, spin-polarised): 25 s on 16 vCPUs (AMD EPYC).", "Together these used 1.8 vCPU-hours."]}}